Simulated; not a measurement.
{"formula": "LaOCl", "space_group": "P4/nmm", "property": "relaxed structure and ground state", "method": {"name": "HSEsol", "program": "dft", "in_general": "The crystal is relaxed with density functional theory in a plane-wave PAW code, using HSEsol, a hybrid of PBEsol with a quarter of exact exchange at short range, with spin. DFT starts from a learned potential's guess (PET-MAD or PET-OMat) where that lies near the starting structure, and from the starting structure too where the guess goes far. A few collinear magnetic orders are tried wherever a moment survives, and the relaxation keeps the starting symmetry unless such an order lowers it. All this is at 0 K, for perfectly ordered crystals, without zero-point energy, spin–orbit coupling, a Hubbard U or long-range dispersion forces. Here r²SCAN relaxes each crystal first and searches its magnetic orders. HSEsol then relaxes it again on a coarser k-mesh, and its energy is corrected to the usual mesh by the change that r²SCAN shows between the two. In HSE06, where we tested it, that leaves an error of about 2 meV per atom in an insulator, and up to 20 in a metal. Where both functionals give a crystal no moments and a gap of over 0.15 eV, and r²SCAN shows that the coarser mesh displaces its structure, that is corrected in the same way.", "caveats": ["HSEsol keeps HSE06's screening length, which HSE06's authors chose partly by its agreement with 13 solids' measured band gaps, and this crystal may have been among them."]}, "structure": {"origin_choice": 2, "cell": {"a": 4.073, "c": 6.84}, "sites": [["La", "2c", 0.25, 0.25, 0.1753], ["O", "2a", 0.75, 0.25, 0], ["Cl", "2c", 0.25, 0.25, 0.6303]], "relaxed_in": "HSEsol", "starting_structure": "a measured one from the Crystallography Open Database", "before_relaxation": {"space_group": "P4/nmm", "origin_choice": 2, "cell": {"a": 4.12, "c": 6.883}, "sites": [["La", "2c", 0.25, 0.25, 0.1756], ["O", "2a", 0.75, 0.25, 0], ["Cl", "2c", 0.25, 0.25, 0.6299]]}}, "values": {"volume_Å3_per_atom": 18.91, "density_g_per_cm3": 5.57, "formation_energy_eV_per_atom": -3.409, "band_gap_eV": 5.56, "least_direct_gap_eV": 5.56, "magnetic_order": "none"}, "measured": ["Measured at 293 K: a = 4.120 Å and c = 6.883 Å (Maslen et al., Acta Crystallographica B, 1996; COD 2101549). The relaxed volume is 2.9% smaller. In the measured cell, the relaxed fractional coordinates put every atom within 0.01 Å of its measured place."], "notes_on_the_results": {"notes": ["Relaxed LaOCl: space group P4/nmm, 6 atoms in the primitive cell, 18.91 Å³ per atom, 5.57 g/cm³", "Neighbours: La has 4 O at 2.36 Å and 5 Cl (1 at 3.11 and 4 at 3.17 Å) [1 more Cl at 3.73 Å]. O has 4 La at 2.36 Å. Cl has 5 La (1 at 3.11 and 4 at 3.17 Å). The shortest La–La distance is 3.75 Å.", "Formation energy: −3.409 eV per atom, from double hcp La (space group P6_3/mmc), O₂ molecules and Cl₂ molecules.", "Magnetism: no moments.", "r²SCAN had relaxed the crystal to 19.64 Å³ per atom.", "Band gap (HSEsol): 5.56 eV, direct, at Γ. On this structure r²SCAN's gap is 4.57 eV, and direct."]}, "run_times": {"this_calculation": ["r²SCAN single point, 4 runs (6 atoms): from 5 s (384 k-points) to 6 s (32 k-points) on 4 vCPUs, summing to 23 s.", "r²SCAN relaxation (6 atoms, 72 k-points, 6 steps): 10 s on 4 vCPUs (AMD EPYC).", "HSEsol relaxation (6 atoms, 32 k-points, 6 steps): 55 s on 16 vCPUs (AMD EPYC).", "r²SCAN single point with band energies, 2 runs (6 atoms, 72 k-points): 3 s (bands at 12 k-points) and 4 s (bands at 70 k-points) on 4 vCPUs (AMD EPYC).", "HSEsol single point with band energies (6 atoms, 75 k-points, bands at 1 k-point): 17 s on 16 vCPUs (Intel Xeon).", "Together these used 22 vCPU-minutes."]}}